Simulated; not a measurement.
{"formula": "Ca5Al2Sb6", "space_group": "Pbam", "property": "electric field gradients and quadrupole couplings", "method": {"name": "r²SCAN+rVV10", "program": "dft", "known_error": "In our tests on 74 crystals, 83 quadrupole couplings of various elements lay typically 10% from the measured ones, and within 25% four times in five, though small ones can be far off."}, "notes": ["The gradients are for atoms at rest. Vzz is the tensor's principal value of largest size. A coupling is the size of eQVzz/h, for the isotope's tabulated quadrupole moment Q (Stone, IAEA, INDC(NDS)-0833, 2021). A site's number counts its element's sites in the structure's order.", "Spin–orbit coupling is left out, which can move the gradients at and beside Sb. In our tests it moved some heavy elements' by next to nothing, and Bi's in Bi₂Se₃ by over half."], "caution": "The crystal's structure or ground state is in some doubt; see the notes after the results.", "structure": {"cell": {"a": 12.033, "b": 14.018, "c": 4.456}, "sites": [["Ca", "2a", 0, 0, 0], ["Ca", "4g", 0.0922, 0.2477, 0], ["Ca", "4g", 0.1742, 0.513, 0], ["Al", "4h", 0.169, 0.7117, 0.5], ["Sb", "4g", 0.1612, 0.8212, 0], ["Sb", "4h", 0.0241, 0.4002, 0.5], ["Sb", "4h", 0.1562, 0.0939, 0.5]], "relaxed_in": "r²SCAN+rVV10", "starting_structure": "a calculated one from the Materials Project"}, "values": {"sites": {"Ca1": {"Vzz_1e21_V_per_m2": 1.04, "asymmetry": 0.13, "isotope": "43Ca", "quadrupole_coupling_size_MHz": 1.02, "highest_NQR_line_MHz": 0.218}, "Ca2": {"Vzz_1e21_V_per_m2": -0.95, "asymmetry": 0.24, "isotope": "43Ca", "quadrupole_coupling_size_MHz": 0.937, "highest_NQR_line_MHz": 0.2}, "Ca3": {"Vzz_1e21_V_per_m2": 1.51, "asymmetry": 0.4, "isotope": "43Ca", "quadrupole_coupling_size_MHz": 1.48, "highest_NQR_line_MHz": 0.313}, "Al": {"Vzz_1e21_V_per_m2": 1.45, "asymmetry": 0.19, "isotope": "27Al", "quadrupole_coupling_size_MHz": 5.15, "highest_NQR_line_MHz": 1.53}, "Sb1": {"Vzz_1e21_V_per_m2": -21.5, "asymmetry": 0.58, "Vzz_axis": "at 85° to its shortest bond (to Al)", "isotope": "121Sb", "quadrupole_coupling_size_MHz": 283, "highest_NQR_line_MHz": 80.1}, "Sb2": {"Vzz_1e21_V_per_m2": 39.7, "asymmetry": 0.54, "Vzz_axis": "towards a neighbouring Sb", "isotope": "121Sb", "quadrupole_coupling_size_MHz": 521, "highest_NQR_line_MHz": 149}, "Sb3": {"Vzz_1e21_V_per_m2": 15.1, "asymmetry": 0.46, "Vzz_axis": "towards a neighbouring Al", "isotope": "121Sb", "quadrupole_coupling_size_MHz": 198, "highest_NQR_line_MHz": 57.1}}}, "ground_state": {"method": "r²SCAN+rVV10", "program": "dft", "energy_above_hull_meV_per_atom": 0, "magnetic_order": "none"}, "notes_on_the_results": {"notes": ["By Löwdin's projections, Sb1's p orbital along the axis of Vzz holds 1.49 electrons, and the two across it 1.20 each on average; Sb2's p orbital along the axis of Vzz holds 0.98 electrons, and the two across it 1.42 each on average; Sb3's p orbital along the axis of Vzz holds 1.22 electrons, and the two across it 1.44 each on average. These counts move charge from anions to cations, so they compare only between sites with like neighbours, and to about 0.03 electron. In our tests such counts followed large changes of a gradient, but not always those of about 10%.", "The remaining notes are on the crystal's structure and ground state.", "The ground state's band edges weren't searched for again with spin–orbit coupling, so its gap with that may be too wide.", "In r²SCAN+rVV10, a gap as narrow as this crystal's is often half the real one, or less."]}, "run_times": {"this_property": ["r²SCAN+rVV10 single point with electric field gradients (26 atoms, 81 k-points): 21 s on 16 vCPUs (AMD EPYC).", "r²SCAN+rVV10 single point (26 atoms, 81 k-points): 30 s on 16 vCPUs (AMD EPYC).", "Together these used 14 vCPU-minutes."]}}